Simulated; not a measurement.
{"formula": "BaPd6Sb4", "space_group": "P-6m2", "property": "plasma frequency and Fermi velocity", "method": {"name": "r²SCAN", "program": "The DFT code and BoltzTraP2 26.3.1", "known_error": "In our tests on 28 metals, its plasma frequencies missed the measured ones by 13% in the median and were mostly too high, most of all in the magnets Fe and FeSn, at 1.7 and 2.6 times the measured."}, "notes": ["BoltzTraP2 interpolated the bands from 209 irreducible k-points. The sums over the Fermi surface are at 300 K, without spin–orbit coupling. The plasma frequency is Drude's, unscreened. All electrons are taken to have one mean free path λ, which isn't calculated. Correlations that make electrons heavier are left out."], "values": {"plasma_frequency_eV": 3.83, "rms_fermi_velocity_1e5_m_per_s": 5.08, "resistivity_times_mean_free_path_1e-16_ohm_m2": 18.1, "lowest_plasma_frequency_eV": 3.51, "highest_plasma_frequency_eV": 4.4, "resistivity_times_mean_free_path_along_best_axis_1e-16_ohm_m2": 13.8, "resistivity_times_mean_free_path_along_worst_axis_1e-16_ohm_m2": 21.5}, "structure": {"cell": {"a": 7.707, "c": 4.35}, "sites": [["Ba", "1a", 0, 0, 0], ["Pd", "3j", 0.5403, 0.4597, 0], ["Pd", "3k", 0.2072, 0.7928, 0.5], ["Sb", "1c", "1/3", "2/3", 0], ["Sb", "3k", 0.8067, 0.1933, 0.5]], "relaxed_in": "r²SCAN", "starting_structure": "a calculated one from the Alexandria database"}, "ground_state": {"method": "r²SCAN", "program": "dft", "energy_above_hull_meV_per_atom": 73, "magnetic_order": "none"}, "notes_on_the_results": {"notes": ["The plasma frequency is 3.51 eV in the ab plane and 4.40 along c, with a root mean square of 3.83. On their own k-mesh, these sums have 0.44 states per eV and atom at the Fermi level.", "The resistivity times λ is 21.5 × 10⁻¹⁶ Ω m² in the ab plane and 13.8 along c, with a harmonic mean of 18.1."]}, "run_times": {"this_property": ["r²SCAN single point with band energies (11 atoms, 225 k-points, bands at 42 k-points): 37 s on 4 vCPUs (Intel Xeon).", "r²SCAN single point with band energies, 4 runs (11 atoms, 225 k-points): from 16 s (bands at 209 k-points) to 2.1 min (bands at 320 k-points) on 16 vCPUs, summing to 4.2 min.", "BoltzTraP2, band interpolation and Boltzmann transport, 3 runs (11 atoms, 6 bands): from 4 s (96 irreducible k-points) to 6 s (209 irreducible k-points) on 4 vCPUs (Intel Xeon), summing to 15 s.", "Together these used 71 vCPU-minutes."]}}